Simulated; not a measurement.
{"formula": "YSc3Zr2N6", "space_group": "C2/m", "property": "band gap", "method": {"name": "HSE06, without phonons or spin–orbit coupling", "program": "dft", "known_error": "In our tests HSE06 closed several narrow gaps, of up to 0.3 eV, and an optical one of 0.75 eV. A zero can also be false where the real crystal has a lower symmetry."}, "notes": ["The calculation keeps the crystal's symmetry, so it could miss a gap that needs orbitals or charges to order, or atoms to pair."], "values": {"band_gap_eV": 0.0}, "structure": {"cell": {"a": 14.139, "b": 3.245, "c": 6.497, "beta": 102.99}, "sites": [["Y", "2a", 0, 0, 0], ["Sc", "2c", 0, 0, 0.5], ["Sc", "4i", 0.3328, 0, 0.1672], ["Zr", "4i", 0.333, 0, 0.6648], ["N", "4i", 0.1676, 0, 0.5831], ["N", "4i", 0.1714, 0, 0.0893], ["N", "4i", 0.4979, 0, 0.7368]], "relaxed_in": "r²SCAN", "starting_structure": "a calculated one from the Alexandria database"}, "ground_state": {"method": "r²SCAN", "program": "dft", "energy_above_hull_meV_per_atom": 35, "band_gap_eV": 0.0, "magnetic_order": "none"}, "run_times": {"this_property": ["HSE06 single point with band energies (12 atoms, 120 k-points, bands at 12 k-points): 28 s on 16 vCPUs (AMD EPYC)."]}}